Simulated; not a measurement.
{"formula": "Li3Ni3O3F5", "space_group": "Cm", "property": "effective masses", "method": {"name": "r²SCAN+U without spin–orbit coupling or phonons, as the bare bands' conductivity masses, averaged over each edge's carriers at 300 K", "program": "The DFT code and BoltzTraP2 26.3.1", "known_error": "We have no test on magnets, whose masses depend strongly on the functional and the U."}, "notes": ["A carrier's mass is the harmonic mean over directions.", "The distance to the next band is the least at one k-point, among the states within 0.1 eV of the edge.", "A density-of-states mass is that of one band with both spins which would hold as many carriers.", "The moments are held in their order, which a real crystal may have lost at 300 K. Another order, even of nearly the same energy, can halve or double a heavy mass.", "These masses can depend strongly on the U, and with the same U two codes differed by a quarter in one of our tests. Real carriers in such a crystal may hop as small polarons, which are left out.", "Coordinates of k are in the reciprocal axes of the conventional cell.", "The remaining notes are on the crystal's structure and ground state.", "In our tests on five chlorides and bromides, the gap in r²SCAN with a U was up to 1.5 eV too narrow. We have tested no fluoride, whose gap may be several eV too narrow.", "r²SCAN+U can choose the wrong magnetic order, or give one to a crystal that really has none."], "caution": "Some of these results are doubtful; see the notes after them.", "structure": {"cell": {"a": 10.337, "b": 5.618, "c": 5.801, "beta": 123.97}, "sites": [["Li", "2a", 0, 0, 0], ["Li", "2a", 0.2631, 0, 0.7905], ["Li", "2a", 0.6165, 0, 0.889], ["Ni", "2a", 0.6293, 0, 0.4032], ["Ni", "4b", 0.3787, 0.2464, 0.4058], ["O", "2a", 0.385, 0, 0.6232], ["O", "2a", 0.3982, 0, 0.2108], ["O", "2a", 0.8596, 0, 0.598], ["F", "2a", 0.875, 0, 0.1686], ["F", "4b", 0.1237, 0.2537, 0.6515], ["F", "4b", 0.1351, 0.2588, 0.1476]], "relaxed_in": "r²SCAN+U (U = 2.4 eV on Ni)", "starting_structure": "a calculated one from the Alexandria database"}, "values": {"electron_mass_mₑ": 1.6, "electron_masses_by_direction_mₑ": {"along b": 0.74, "at 3° from c": 2.2, "at 3° from the normal to the bc plane": 37}, "electron_density_of_states_mass_mₑ": 3.0, "effective_density_of_conduction_states_at_300_K_per_cm3": 1.3e+20, "conduction_bottom_at": "zone-boundary point k = (0.5, 0.5, −0.5)", "distance_to_the_next_conduction_band_of_its_spin_eV": 0.28, "distance_to_the_conduction_bottom_of_the_other_spin_eV": 1.89, "hole_mass_mₑ": 2.5, "hole_masses_by_direction_mₑ": {"at 5° from a": 1.3, "along b": 2.7, "at 5° from the normal to the ab plane": 15}, "hole_density_of_states_mass_mₑ": 2.1, "effective_density_of_valence_states_at_300_K_per_cm3": 7.7e+19, "valence_top_at": "Γ", "distance_to_the_next_valence_band_of_its_spin_eV": 0.78, "distance_to_the_valence_top_of_the_other_spin_eV": 0.78}, "ground_state": {"method": "r²SCAN+U", "program": "dft", "energy_above_hull_meV_per_atom": 97, "magnetic_order": "ferrimagnetic"}, "notes_on_the_results": {"notes": ["The gap of these bands, 0.38 eV, is well under HSE06's, 1.74, but HSE06 can overstate the gaps of such compounds, so either may be the nearer.", "The real crystal may be a metal, without these band edges.", "The remaining notes are on the crystal's structure and ground state.", "In rougher runs, whose k-points may differ, another magnetic order lies only 1.1 meV per Ni above the one that is given, and has a gap in r²SCAN+U that is about 0.5 eV wider."]}, "run_times": {"this_property": ["r²SCAN+U single point with band energies, 5 runs (14 atoms, 320 k-points, spin-polarised): from 45 s (bands at 112 k-points) to 3.2 min (bands at 320 k-points) on 16 vCPUs (Intel Xeon), summing to 6.8 min.", "BoltzTraP2, band interpolation and Boltzmann transport (14 atoms, 3 bands, 631 irreducible k-points): 8 s on 4 vCPUs (Intel Xeon).", "Together these used 1.8 vCPU-hours."]}}